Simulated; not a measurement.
{"formula": "LiBa2GaS4", "space_group": "P2_1/m", "property": "electric field gradients and quadrupole couplings", "method": {"name": "r²SCAN+rVV10", "program": "dft", "known_error": "In our tests on 74 crystals, 83 quadrupole couplings of various elements lay typically 10% from the measured ones, and within 25% four times in five, though small ones can be far off."}, "notes": ["The gradients are for atoms at rest. Vzz is the tensor's principal value of largest size. A coupling is the size of eQVzz/h, for the isotope's tabulated quadrupole moment Q (Stone, IAEA, INDC(NDS)-0833, 2021). A site's number counts its element's sites in the structure's order.", "The remaining notes are on the crystal's structure and ground state.", "The gap in r²SCAN+rVV10 is typically 20 to 30% too narrow, by our tests."], "caution": "Some of these results are doubtful; see the notes after them.", "values": {"sites": {"Li": {"Vzz_1e21_V_per_m2": -0.112, "asymmetry": 0.02, "isotope": "7Li", "quadrupole_coupling_size_MHz": 0.108, "highest_NQR_line_MHz": 0.054}, "Ba1": {"Vzz_1e21_V_per_m2": -2.21, "asymmetry": 0.42, "isotope": "137Ba", "quadrupole_coupling_size_MHz": 12.6, "highest_NQR_line_MHz": 6.48}, "Ba2": {"Vzz_1e21_V_per_m2": 3.74, "asymmetry": 0.85, "isotope": "137Ba", "quadrupole_coupling_size_MHz": 21.3, "highest_NQR_line_MHz": 11.9}, "Ga": {"Vzz_1e21_V_per_m2": 1.26, "asymmetry": 0.59, "Vzz_axis": "along b", "isotope": "69Ga", "quadrupole_coupling_size_MHz": 5.21, "highest_NQR_line_MHz": 2.75}, "S1": {"Vzz_1e21_V_per_m2": 10.1, "asymmetry": 0.0, "isotope": "33S", "quadrupole_coupling_size_MHz": 16.9, "highest_NQR_line_MHz": 8.45}, "S2": {"Vzz_1e21_V_per_m2": 9.58, "asymmetry": 0.15, "isotope": "33S", "quadrupole_coupling_size_MHz": 16.1, "highest_NQR_line_MHz": 8.07}, "S3": {"Vzz_1e21_V_per_m2": 8.0, "asymmetry": 0.12, "isotope": "33S", "quadrupole_coupling_size_MHz": 13.4, "highest_NQR_line_MHz": 6.73}}}, "structure": {"cell": {"a": 7.211, "b": 6.952, "c": 8.226, "beta": 106.59}, "sites": [["Li", "2e", 0.2213, 0.25, 0.3055], ["Ba", "2e", 0.745, 0.25, 0.4367], ["Ba", "2e", 0.7599, 0.25, 0.9398], ["Ga", "2e", 0.2234, 0.25, 0.8042], ["S", "2e", 0.3957, 0.25, 0.0847], ["S", "2e", 0.4018, 0.25, 0.6132], ["S", "4f", 0.0116, 0.0011, 0.7471]], "relaxed_in": "r²SCAN+rVV10", "starting_structure": "a calculated one from the Open Quantum Materials Database"}, "ground_state": {"method": "r²SCAN+rVV10", "program": "dft", "energy_above_hull_meV_per_atom": 0, "magnetic_order": "none"}, "notes_on_the_results": {"notes": ["By Löwdin's projections, Ga's p orbital along the axis of Vzz holds 0.57 electrons, and the two across it 0.59 each on average. These counts move charge from anions to cations, so they compare only between sites with like neighbours, and to about 0.03 electron. In our tests an imbalance of under 0.2 electron followed the gradient poorly.", "Where the asymmetry is near 1, Vzz's sign and axis say little."]}, "run_times": {"this_property": ["r²SCAN+rVV10 single point with electric field gradients (16 atoms, 96 k-points): 9 s on 16 vCPUs (AMD EPYC).", "r²SCAN+rVV10 single point (16 atoms, 96 k-points): 12 s on 16 vCPUs (AMD EPYC).", "Together these used 5.6 vCPU-minutes."]}}